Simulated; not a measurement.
{"material": "amorphous SiO₂/largely crystalline HfO₂ with an oxide layer of 50% Ga and 50% Y", "family": "dipole layers between amorphous silica and largely crystalline hafnia", "design": {"dopant": "Ga", "codopant": "Y", "share": 50}, "added_cations_1e14_per_cm2": {"Ga": 3.63, "Y": 3.63}, "method": "Learned potentials made this structure. NEP89 quenched the two films, and PET-MAD relaxed them, and then, with every mass set to 25 u, melted the middle of the stack at 5000 K, held it at 3200 K for 4.5 ps, cooled it to 1400 K in 9 ps and then to 100 K, and relaxed it. r²SCAN at 500 eV (PAW, Γ point, dipole correction) then relaxed it for up to 12 steps, towards 0.12 eV/Å. Atoms tagged 0 stayed where the potentials put them, and those tagged 2 moved as one body. The undoped stacks' and crystalline oxides' values were calculated beforehand in the DFT code, with the same PAW files. A threshold shift is the vacuum step of a blank, which is the same stack with a layer of HfO₂, less this stack's.", "check_against_measurements": "This method missed its check: for six elements, differences between mean shifts were 0.32 V off, where 0.25 was allowed and predicting no change gives 0.44. That supports a large change's direction, and not its size. The other quantities are unchecked. No measured shift was compared for Ga. Measured with Y alone, in other stacks: −0.14 V for 0.1 nm of its oxide, and −0.22 V for 0.7 nm (Zheng et al., IEEE Transactions on Electron Devices, 2022).", "limits": "There is no silicon channel, gate metal or fixed charge, and the layer was put at the interface by hand. The potentials have no explicit long-range electrostatics. PET-MAD's energies favour large dipoles more than r²SCAN's do, so it probably exaggerates differences between layers. The slab's free faces can set its gap. The melt's height is fixed by an assumed volume for each oxide, which the added thickness mostly repeats.", "note": "This is one small glass. Its step scatters from glass to glass by 0.6 to 1.2 V, depending on the layer, so only the mean of many is a prediction. A state's shares are as the DFT code divides it among the atoms, and another division would give other shares.", "zero_of_the_shifts": "The blank only adds HfO₂ to HfO₂, which should shift nothing, yet its vacuum step lies 0.26 ± 0.05 V from that of the stack with no layer, for an unknown cause. So the zero of these shifts is unsure by about that much, and those from the blank were mostly more negative than the measured ones. This layer's mean shift is negative from the blank and positive from the stack with no layer, so the calculation doesn't show which way it moves a threshold.", "threshold_shift_of_all_cells_V": {"mean": -0.249, "standard_error": 0.071, "cells": 126, "mean_from_the_stack_with_no_layer": 0.009}, "r2SCAN": {"vacuum_step_hafnia_less_silica_eV": -0.26, "slab_gap_eV": 3.932, "highest_filled_state_shares": {"O": 0.95, "Si": 0.01, "Hf": 0.03, "Ga": 0.0, "Y": 0.01}, "lowest_empty_state_shares": {"O": 0.59, "Si": 0.1, "Hf": 0.14, "Ga": 0.14, "Y": 0.03}, "threshold_shift_V": -1.006, "largest_force_left_eV_per_angstrom": 0.097, "dopants": {"Ga": {"effective_coordination_number": 4.06, "oxygen_bond_angstrom": 1.871, "share_of_its_oxygens_on_Si": 0.44, "share_of_its_oxygens_on_Hf": 0.56}, "Y": {"effective_coordination_number": 6.26, "oxygen_bond_angstrom": 2.323, "share_of_its_oxygens_on_Si": 0.5, "share_of_its_oxygens_on_Hf": 0.62}}, "Si_O_Si_bridges": 41, "oxygens_on_one_Si": 14, "O_O_bonds": 0}, "structure_from_the_learned_potentials": {"cell_angstrom": [10.5, 10.5, 29.0], "elements": "O O Si O O O O O O Si Si O Si Si Si O O O Si O O O Si O O O Si Si O O Si O O O Si O Si O O Si O O O O O Si O Si O Si Si O O Si Si Si O O O O O Si O O O O Si Si O O O O Hf O O Hf Hf O O Hf O O O Hf O O O O O O O O O Hf O O O Hf Hf O O Hf O Hf O O Hf O Hf O Hf O O O Hf O Hf Hf O O O O O Hf Hf O Hf Hf Hf Hf O O O O O O Hf O O O O Hf O O Ga Y O O O Ga Y O O O O Ga O O O O O Ga Y Y", "tags": "01111011100000101111101111100001011011100010001001100011011011101101010121122121111122211211222211222111122221212111122222112112111111221122222211111111111111111111", "positions_angstrom": [[4.499, 5.243, 8.128], [2.772, 8.812, 16.308], [6.813, 0.829, 11.271], [10.169, 9.108, 17.103], [3.596, 9.581, 9.748], [5.368, 9.921, 7.958], [6.401, 2.243, 15.111], [8.495, 8.137, 9.557], [2.028, 10.275, 11.709], [0.792, 3.009, 8.779], [7.914, 2.068, 6.504], [8.447, 5.785, 8.638], [2.76, 0.124, 5.764], [0.438, 2.083, 5.994], [8.584, 6.548, 10.003], [2.792, 8.955, 5.35], [3.519, 2.489, 12.018], [9.956, 8.726, 11.607], [4.243, 5.523, 14.236], [10.136, 6.297, 10.404], [9.63, 0.196, 9.947], [0.823, 3.657, 5.609], [4.916, 7.398, 11.907], [7.996, 1.935, 11.212], [7.561, 9.888, 11.217], [10.301, 1.353, 12.21], [1.326, 5.381, 13.393], [3.788, 9.513, 8.151], [1.086, 4.467, 8.06], [6.609, 2.054, 5.499], [2.963, 7.455, 6.181], [5.853, 4.329, 10.182], [4.731, 3.863, 5.874], [4.871, 10.037, 14.645], [4.659, 5.314, 9.743], [4.02, 1.155, 5.345], [2.7, 9.049, 10.955], [1.042, 0.696, 17.712], [7.71, 6.186, 11.294], [8.201, 5.135, 7.181], [9.337, 1.757, 5.751], [6.716, 5.608, 6.612], [0.369, 4.799, 14.524], [8.079, 3.522, 7.208], [2.84, 0.066, 7.383], [6.01, 0.874, 8.374], [3.314, 4.867, 10.541], [5.057, 2.26, 6.032], [9.622, 5.495, 6.41], [9.528, 1.635, 10.76], [6.08, 9.731, 13.597], [3.342, 8.028, 7.658], [1.396, 0.926, 5.304], [5.08, 5.308, 6.599], [2.65, 3.511, 11.195], [7.179, 3.518, 14.479], [7.493, 1.018, 7.695], [1.543, 4.148, 12.324], [3.507, 8.147, 12.036], [1.676, 6.366, 6.198], [5.05, 6.83, 10.373], [0.432, 7.355, 11.271], [9.963, 2.816, 9.75], [4.261, 6.503, 5.801], [1.594, 7.995, 10.38], [7.046, 4.94, 15.261], [0.707, 5.04, 6.548], [8.878, 9.369, 10.49], [0.707, 1.94, 7.576], [5.933, 8.425, 12.624], [5.08, 1.998, 7.645], [5.922, 1.054, 9.964], [9.16, 4.777, 22.157], [5.583, 4.701, 20.078], [7.554, 5.714, 17.957], [3.909, 2.19, 23.263], [7.409, 2.191, 23.265], [4.327, 3.977, 14.292], [5.658, 6.139, 23.638], [3.416, 7.273, 19.805], [2.091, 10.028, 20.048], [5.556, 3.864, 17.675], [0.341, 5.835, 17.494], [9.509, 1.466, 17.367], [0.405, 8.913, 21.881], [9.161, 3.334, 23.687], [3.908, 8.912, 21.878], [2.229, 5.174, 19.982], [8.284, 7.239, 15.886], [3.913, 6.191, 21.679], [9.173, 4.744, 19.974], [4.647, 6.407, 15.529], [7.403, 8.911, 21.88], [9.153, 10.025, 22.164], [7.407, 6.192, 21.679], [9.154, 0.891, 23.637], [1.915, 1.255, 15.055], [0.165, 6.102, 19.474], [5.656, 10.029, 22.167], [7.413, 3.662, 21.871], [2.158, 3.332, 23.681], [0.318, 9.353, 19.068], [8.392, 3.157, 17.566], [5.92, 1.972, 17.073], [6.222, 8.526, 16.631], [0.409, 6.193, 21.678], [5.661, 4.779, 22.156], [5.657, 0.894, 23.644], [0.405, 7.436, 23.267], [9.728, 7.833, 19.628], [3.907, 7.437, 23.267], [5.814, 10.228, 20.121], [9.153, 8.58, 23.692], [4.085, 6.235, 18.288], [8.197, 9.264, 16.087], [3.308, 2.206, 18.855], [7.326, 4.141, 19.144], [0.407, 2.189, 23.261], [2.156, 6.137, 23.634], [3.911, 3.661, 21.869], [2.157, 0.89, 23.634], [0.405, 0.942, 21.678], [9.202, 0.237, 19.418], [2.281, 2.329, 16.995], [7.403, 7.436, 23.268], [4.832, 0.307, 17.619], [1.124, 9.99, 15.835], [2.156, 10.024, 22.162], [3.954, 0.236, 19.465], [6.515, 6.49, 16.492], [2.645, 5.96, 14.179], [8.751, 3.254, 14.626], [6.618, 2.148, 19.145], [0.298, 2.927, 16.536], [3.914, 0.942, 21.68], [2.156, 8.58, 23.69], [3.929, 4.204, 18.914], [9.721, 0.637, 15.561], [7.404, 0.942, 21.681], [0.409, 3.662, 21.867], [5.654, 8.583, 23.696], [2.16, 4.776, 22.156], [9.157, 6.139, 23.636], [5.659, 3.336, 23.682], [7.383, 0.622, 19.727], [2.418, 6.44, 16.761], [1.942, 2.791, 9.901], [6.739, 3.582, 12.934], [5.934, 0.629, 12.631], [4.564, 9.368, 16.468], [4.285, 1.879, 13.972], [5.039, 6.015, 12.817], [7.524, 9.683, 14.283], [0.786, 6.722, 12.678], [1.67, 7.604, 18.92], [6.589, 4.839, 11.729], [4.055, 2.074, 16.163], [4.11, 8.797, 18.896], [7.632, 0.456, 17.205], [2.702, 4.275, 17.24], [0.543, 9.279, 14.127], [0.485, 10.13, 12.587], [0.155, 2.482, 14.285], [9.307, 4.88, 16.278]]}, "structure_after_r2SCAN": {"cell_angstrom": [10.5, 10.5, 29.0], "elements": "O O Si O O O O O O Si Si O Si Si Si O O O Si O O O Si O O O Si Si O O Si O O O Si O Si O O Si O O O O O Si O Si O Si Si O O Si Si Si O O O O O Si O O O O Si Si O O O O Hf O O Hf Hf O O Hf O O O Hf O O O O O O O O O Hf O O O Hf Hf O O Hf O Hf O O Hf O Hf O Hf O O O Hf O Hf Hf O O O O O Hf Hf O Hf Hf Hf Hf O O O O O O Hf O O O O Hf O O Ga Y O O O Ga Y O O O O Ga O O O O O Ga Y Y", "tags": "01111011100000101111101111100001011011100010001001100011011011101101010121122121111122211211222211222111122221212111122222112112111111221122222211111111111111111111", "positions_angstrom": [[4.499, 5.243, 8.128], [3.103, 8.896, 16.125], [6.929, 0.798, 11.171], [10.513, 9.348, 16.967], [3.613, 9.643, 9.738], [5.368, 9.921, 7.958], [6.877, 2.344, 14.93], [8.802, 8.215, 9.334], [2.088, 10.265, 11.76], [0.792, 3.009, 8.779], [7.914, 2.068, 6.504], [8.447, 5.785, 8.638], [2.76, 0.124, 5.764], [0.438, 2.083, 5.994], [8.736, 6.664, 9.894], [2.792, 8.955, 5.35], [3.596, 2.424, 11.947], [10.042, 8.75, 11.54], [4.549, 5.565, 14.027], [10.259, 6.327, 10.331], [9.83, 0.258, 9.914], [0.823, 3.657, 5.609], [5.147, 7.516, 11.813], [8.096, 1.894, 11.14], [7.646, 9.861, 10.941], [10.421, 1.403, 12.196], [1.616, 5.472, 13.298], [3.788, 9.513, 8.151], [1.086, 4.467, 8.06], [6.609, 2.054, 5.499], [2.963, 7.455, 6.181], [6.025, 4.459, 10.122], [4.731, 3.863, 5.874], [5.196, 10.082, 14.659], [4.767, 5.369, 9.725], [4.02, 1.155, 5.345], [2.808, 9.084, 10.994], [1.519, 0.79, 17.535], [7.809, 6.46, 11.174], [8.201, 5.135, 7.181], [9.337, 1.757, 5.751], [6.716, 5.608, 6.612], [0.893, 4.937, 14.6], [8.079, 3.522, 7.208], [2.84, 0.066, 7.383], [6.01, 0.874, 8.374], [3.465, 4.854, 10.551], [5.057, 2.26, 6.032], [9.622, 5.495, 6.41], [9.643, 1.664, 10.764], [6.366, 9.759, 13.596], [3.342, 8.028, 7.658], [1.396, 0.926, 5.304], [5.08, 5.308, 6.599], [2.764, 3.49, 11.142], [7.605, 3.654, 14.298], [7.493, 1.018, 7.695], [1.685, 4.169, 12.282], [3.75, 8.27, 12.028], [1.676, 6.366, 6.198], [5.114, 6.927, 10.275], [0.528, 7.377, 11.238], [9.999, 2.882, 9.767], [4.261, 6.503, 5.801], [1.756, 7.976, 10.42], [7.359, 5.029, 15.137], [0.707, 5.04, 6.548], [9.052, 9.414, 10.348], [0.707, 1.94, 7.576], [6.181, 8.493, 12.577], [5.08, 1.998, 7.645], [5.931, 1.086, 9.958], [9.7, 4.997, 21.895], [6.105, 4.888, 19.837], [8.034, 5.773, 17.838], [4.449, 2.41, 23.001], [7.949, 2.411, 23.003], [4.586, 4.019, 13.988], [6.198, 6.359, 23.376], [3.955, 7.472, 19.53], [2.648, 10.194, 19.804], [6.024, 4.102, 17.429], [0.775, 6.016, 17.285], [9.988, 1.545, 17.186], [0.945, 9.134, 21.619], [9.701, 3.555, 23.425], [4.448, 9.133, 21.616], [2.802, 5.402, 19.729], [8.61, 7.23, 15.831], [4.452, 6.411, 21.417], [9.725, 4.876, 19.738], [4.939, 6.39, 15.354], [7.943, 9.132, 21.618], [9.693, 10.246, 21.902], [7.946, 6.413, 21.417], [9.694, 1.111, 23.375], [2.359, 1.353, 14.916], [0.664, 6.279, 19.254], [6.196, 10.249, 21.905], [7.953, 3.883, 21.609], [2.698, 3.552, 23.419], [0.814, 9.52, 18.916], [8.77, 3.191, 17.385], [6.375, 2.188, 16.88], [6.572, 8.492, 16.566], [0.949, 6.413, 21.416], [6.201, 4.999, 21.894], [6.197, 1.114, 23.382], [0.945, 7.656, 23.005], [10.215, 7.974, 19.393], [4.447, 7.657, 23.005], [6.311, 10.315, 19.855], [9.692, 8.801, 23.43], [4.678, 6.425, 18.032], [8.51, 9.184, 16.036], [3.782, 2.392, 18.692], [7.858, 4.216, 19.027], [0.947, 2.41, 22.999], [2.696, 6.357, 23.372], [4.451, 3.881, 21.607], [2.697, 1.11, 23.372], [0.944, 1.162, 21.416], [9.713, 0.319, 19.356], [2.726, 2.49, 16.859], [7.943, 7.657, 23.006], [5.294, 0.525, 17.408], [1.517, 10.101, 15.671], [2.696, 10.244, 21.9], [4.476, 0.462, 19.258], [6.743, 6.408, 16.49], [3.011, 6.117, 13.83], [9.199, 3.518, 14.425], [6.967, 2.28, 18.979], [0.74, 3.06, 16.465], [4.454, 1.162, 21.418], [2.696, 8.8, 23.428], [4.425, 4.372, 18.743], [10.16, 0.905, 15.357], [7.944, 1.163, 21.419], [0.949, 3.882, 21.605], [6.194, 8.804, 23.434], [2.7, 4.996, 21.894], [9.697, 6.359, 23.374], [6.199, 3.557, 23.42], [7.85, 0.692, 19.333], [2.799, 6.541, 16.541], [1.99, 2.813, 9.861], [7.161, 3.747, 12.766], [6.174, 0.62, 12.594], [4.923, 9.413, 16.53], [4.543, 1.891, 13.865], [5.38, 6.103, 12.663], [7.838, 9.707, 14.238], [0.857, 6.734, 12.644], [2.179, 7.76, 18.712], [6.802, 5.022, 11.637], [4.493, 2.315, 16.007], [4.549, 9.002, 18.501], [8.081, 0.477, 17.236], [3.152, 4.432, 17.108], [0.663, 9.276, 14.12], [0.518, 10.161, 12.6], [0.588, 2.645, 14.176], [9.667, 5.043, 16.164]]}, "run_times": ["melt and quench of 2 cells with the learned potential PET-MAD, 64 runs (164 atoms): 1,965 to 5,488 s each on 4 vCPUs (AMD EPYC, Intel Xeon).", "r²SCAN relaxation, 127 runs (164 atoms): 103 to 983 s each on 16 vCPUs (AMD EPYC, Intel Xeon).", "HSE06 single point, 4 runs (164 atoms): 441 to 606 s each on 16 vCPUs (AMD EPYC)."]}